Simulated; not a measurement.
{"series": "A molecule breaks one of a surface atom's bonds (the etchant: HF; the proton's relay: NH₃; the surface: amorphous Si₂N₂O with 1.7 NH₂, 3.4 OH and 3.4 NH per nm²; the site: 1; the atom's end groups at first: F; the kind of bond: one to the solid; the earlier steps' gas: HF)", "what_changes": "the number of earlier steps on that atom, and where an atom has unlike bonds the one that breaks", "about": "These values are gathered from the members' own records, and the series may have further members that aren't given here. A pair of members is compared in the methods that have both. The methods disagree on it if two put it in opposite orders, each by more than any stated margin, and it's otherwise too close to tell if one is within that margin. Signs are counted likewise. A percentage is null where the mean size is within the margin. Agreement between methods doesn't show that they're right.", "quantities": [{"quantity": "the barrier from the lowest earlier minimum on the surface to the saddle, in eV", "methods_and_checks": ["Plane-wave PAW DFT on slabs in VASP 6.6.1, with no zero-point terms. A learned potential proposed the structures, r²SCAN+rVV10 converged them, and any other method is a single point on those. Where 17 saddles from the same search were set against experiments, mostly for small molecules on silicon and metals, r²SCAN+rVV10's energy from the gas was off by 0.38 eV on average (70% of their mean size), and too low in 16. Against seven measured activation energies of eliminations from silanes, halodisilanes and germanes in the gas, r²SCAN+rVV10 with zero-point terms was off by 0.18 eV on average (8%), and missed our mark on the changes between like reactions (0.28 eV off, or about 100% of their mean size). On those molecules ωB97M-V (7%) and CCSD(T) (5%) met our marks. The highest step of one atom's removal didn't predict the measured activation energies of eight whole etches of Si and SiO₂, and missed our mark. Three of those, all by halogens or their atoms, had a stage for which no path to a stable product was found, and the other five were off by 0.8 eV on average (about 80%). These checks, and any counts of repeated searches, are from calculations in our DFT code, another code. The quickest 26 of 28 steps that were searched afresh in both codes had the same sort of outcome, though in one a search found only a part of the path. Their r²SCAN+rVV10 barriers and other energies differed by a mean 0.018 eV (under 2%), and by at most 0.05 eV but for two reaction energies (0.13 and 0.28 eV), whose searches probably found different products. The other 2 weren't compared. RPBE has no dispersion term, so can put a state that dispersion binds, as it does a large adsorbed molecule, far too high. The methods' agreement is therefore also counted without it."]}, {"quantity": "the largest rise on the whole way from the reactants to the products, any desorption included, in eV", "methods_and_checks": ["Plane-wave PAW DFT on slabs in VASP 6.6.1, with no zero-point terms. A learned potential proposed the structures, r²SCAN+rVV10 converged them, and any other method is a single point on those. Where 17 saddles from the same search were set against experiments, mostly for small molecules on silicon and metals, r²SCAN+rVV10's energy from the gas was off by 0.38 eV on average (70% of their mean size), and too low in 16. Against seven measured activation energies of eliminations from silanes, halodisilanes and germanes in the gas, r²SCAN+rVV10 with zero-point terms was off by 0.18 eV on average (8%), and missed our mark on the changes between like reactions (0.28 eV off, or about 100% of their mean size). On those molecules ωB97M-V (7%) and CCSD(T) (5%) met our marks. The highest step of one atom's removal didn't predict the measured activation energies of eight whole etches of Si and SiO₂, and missed our mark. Three of those, all by halogens or their atoms, had a stage for which no path to a stable product was found, and the other five were off by 0.8 eV on average (about 80%). These checks, and any counts of repeated searches, are from calculations in our DFT code, another code. The quickest 26 of 28 steps that were searched afresh in both codes had the same sort of outcome, though in one a search found only a part of the path. Their r²SCAN+rVV10 barriers and other energies differed by a mean 0.018 eV (under 2%), and by at most 0.05 eV but for two reaction energies (0.13 and 0.28 eV), whose searches probably found different products. The other 2 weren't compared. RPBE has no dispersion term, so can put a state that dispersion binds, as it does a large adsorbed molecule, far too high. The methods' agreement is therefore also counted without it."]}, {"quantity": "the saddle's energy from the gas, in eV", "methods_and_checks": ["Plane-wave PAW DFT on slabs in VASP 6.6.1, with no zero-point terms. A learned potential proposed the structures, r²SCAN+rVV10 converged them, and any other method is a single point on those. Where 17 saddles from the same search were set against experiments, mostly for small molecules on silicon and metals, r²SCAN+rVV10's energy from the gas was off by 0.38 eV on average (70% of their mean size), and too low in 16. Against seven measured activation energies of eliminations from silanes, halodisilanes and germanes in the gas, r²SCAN+rVV10 with zero-point terms was off by 0.18 eV on average (8%), and missed our mark on the changes between like reactions (0.28 eV off, or about 100% of their mean size). On those molecules ωB97M-V (7%) and CCSD(T) (5%) met our marks. The highest step of one atom's removal didn't predict the measured activation energies of eight whole etches of Si and SiO₂, and missed our mark. Three of those, all by halogens or their atoms, had a stage for which no path to a stable product was found, and the other five were off by 0.8 eV on average (about 80%). These checks, and any counts of repeated searches, are from calculations in our DFT code, another code. The quickest 26 of 28 steps that were searched afresh in both codes had the same sort of outcome, though in one a search found only a part of the path. Their r²SCAN+rVV10 barriers and other energies differed by a mean 0.018 eV (under 2%), and by at most 0.05 eV but for two reaction energies (0.13 and 0.28 eV), whose searches probably found different products. The other 2 weren't compared. RPBE has no dispersion term, so can put a state that dispersion binds, as it does a large adsorbed molecule, far too high. The methods' agreement is therefore also counted without it."]}, {"quantity": "the adsorption energy, in eV", "methods_and_checks": ["Plane-wave PAW DFT on slabs in VASP 6.6.1, with no zero-point terms. A learned potential proposed the structures, r²SCAN+rVV10 converged them, and any other method is a single point on those. Where 17 saddles from the same search were set against experiments, mostly for small molecules on silicon and metals, r²SCAN+rVV10's energy from the gas was off by 0.38 eV on average (70% of their mean size), and too low in 16. Against seven measured activation energies of eliminations from silanes, halodisilanes and germanes in the gas, r²SCAN+rVV10 with zero-point terms was off by 0.18 eV on average (8%), and missed our mark on the changes between like reactions (0.28 eV off, or about 100% of their mean size). On those molecules ωB97M-V (7%) and CCSD(T) (5%) met our marks. The highest step of one atom's removal didn't predict the measured activation energies of eight whole etches of Si and SiO₂, and missed our mark. Three of those, all by halogens or their atoms, had a stage for which no path to a stable product was found, and the other five were off by 0.8 eV on average (about 80%). These checks, and any counts of repeated searches, are from calculations in our DFT code, another code. The quickest 26 of 28 steps that were searched afresh in both codes had the same sort of outcome, though in one a search found only a part of the path. Their r²SCAN+rVV10 barriers and other energies differed by a mean 0.018 eV (under 2%), and by at most 0.05 eV but for two reaction energies (0.13 and 0.28 eV), whose searches probably found different products. The other 2 weren't compared. RPBE has no dispersion term, so can put a state that dispersion binds, as it does a large adsorbed molecule, far too high. The methods' agreement is therefore also counted without it."], "members": [{"member": "0, (*NH)₂(*O)SiF, bond to *NH (a back bond)", "note": "Its own record lists a doubt. In its adsorbed complex a proton is shared or has passed to a base.", "r²SCAN+rVV10": -1.63, "HSE06-D3(BJ)": -1.54, "rev-vdW-DF2": -1.58, "RPBE": -0.84}, {"member": "0, (*NH)₂(*O)SiF, bond to *O (a back bond)", "note": "Its own record lists a doubt. In its adsorbed complex a proton is shared or has passed to a base.", "r²SCAN+rVV10": -1.63, "HSE06-D3(BJ)": -1.54, "rev-vdW-DF2": -1.57, "RPBE": -0.84}, {"member": "1, (*NH)(*O)SiF₂, bond to *NH (a back bond)", "note": "Its own record lists a doubt. The bond may stay as a dative one, so this is an addition across it. In its adsorbed complex a proton is shared or has passed to a base.", "r²SCAN+rVV10": -1.74, "HSE06-D3(BJ)": -1.63, "rev-vdW-DF2": -1.71, "RPBE": -0.91}, {"member": "1, (*NH)(*O)SiF₂, bond to *O (a back bond)", "note": "Its own record lists a doubt. In its adsorbed complex a proton is shared or has passed to a base.", "r²SCAN+rVV10": -1.74, "HSE06-D3(BJ)": -1.63, "rev-vdW-DF2": -1.71, "RPBE": -0.91}, {"member": "2, (*O)SiF₃, bond to *O (a back bond)", "note": "Its own record lists a doubt. In its adsorbed complex a proton is shared or has passed to a base. Another step's search met a form of this surface that is 0.3 eV lower in r²SCAN+rVV10, in which the dative NH₂ has passed a proton to a neighbouring NH₂. So the site as described, from which the energies count, is only metastable.", "r²SCAN+rVV10": -1.58, "HSE06-D3(BJ)": -1.45, "rev-vdW-DF2": -1.5, "RPBE": -0.79}], "agreement": {"margin": 0.03, "all methods but RPBE": {"on_each_member's_sign": {"agree": 5, "disagree": 0}, "on_each_pair's_order": {"agree": 8, "disagree": 0, "too_close_to_tell": 2}}, "all methods": {"on_each_member's_sign": {"agree": 5, "disagree": 0}, "on_each_pair's_order": {"agree": 8, "disagree": 0, "too_close_to_tell": 2}}, "HSE06-D3(BJ) against r²SCAN+rVV10": {"on_each_member's_sign": {"agree": 5, "disagree": 0}, "on_each_pair's_order": {"agree": 8, "disagree": 0, "too_close_to_tell": 2}, "mean_difference": 0.106, "mean_absolute_difference_as_percent_of_the_mean_size": 6.4, "mean_absolute_difference_in_changes_between_members_as_percent_of_their_mean_size": 23.3}, "rev-vdW-DF2 against r²SCAN+rVV10": {"on_each_member's_sign": {"agree": 5, "disagree": 0}, "on_each_pair's_order": {"agree": 8, "disagree": 0, "too_close_to_tell": 2}, "mean_difference": 0.05, "mean_absolute_difference_as_percent_of_the_mean_size": 3.0, "mean_absolute_difference_in_changes_between_members_as_percent_of_their_mean_size": 30.2}, "RPBE against r²SCAN+rVV10": {"on_each_member's_sign": {"agree": 5, "disagree": 0}, "on_each_pair's_order": {"agree": 8, "disagree": 0, "too_close_to_tell": 2}, "mean_difference": 0.806, "mean_absolute_difference_as_percent_of_the_mean_size": 48.4, "mean_absolute_difference_in_changes_between_members_as_percent_of_their_mean_size": 27.9}}}, {"quantity": "the reaction energy, in eV", "methods_and_checks": ["Plane-wave PAW DFT on slabs in VASP 6.6.1, with no zero-point terms. A learned potential proposed the structures, r²SCAN+rVV10 converged them, and any other method is a single point on those. Where 17 saddles from the same search were set against experiments, mostly for small molecules on silicon and metals, r²SCAN+rVV10's energy from the gas was off by 0.38 eV on average (70% of their mean size), and too low in 16. Against seven measured activation energies of eliminations from silanes, halodisilanes and germanes in the gas, r²SCAN+rVV10 with zero-point terms was off by 0.18 eV on average (8%), and missed our mark on the changes between like reactions (0.28 eV off, or about 100% of their mean size). On those molecules ωB97M-V (7%) and CCSD(T) (5%) met our marks. The highest step of one atom's removal didn't predict the measured activation energies of eight whole etches of Si and SiO₂, and missed our mark. Three of those, all by halogens or their atoms, had a stage for which no path to a stable product was found, and the other five were off by 0.8 eV on average (about 80%). These checks, and any counts of repeated searches, are from calculations in our DFT code, another code. The quickest 26 of 28 steps that were searched afresh in both codes had the same sort of outcome, though in one a search found only a part of the path. Their r²SCAN+rVV10 barriers and other energies differed by a mean 0.018 eV (under 2%), and by at most 0.05 eV but for two reaction energies (0.13 and 0.28 eV), whose searches probably found different products. The other 2 weren't compared. RPBE has no dispersion term, so can put a state that dispersion binds, as it does a large adsorbed molecule, far too high. The methods' agreement is therefore also counted without it."], "members": [{"member": "0, (*NH)₂(*O)SiF, bond to *NH (a back bond)", "note": "Its own record lists a doubt. In its adsorbed complex a proton is shared or has passed to a base.", "r²SCAN+rVV10": -1.37, "HSE06-D3(BJ)": -1.17, "rev-vdW-DF2": -1.15, "RPBE": -0.73}, {"member": "0, (*NH)₂(*O)SiF, bond to *O (a back bond)", "note": "Its own record lists a doubt. In its adsorbed complex a proton is shared or has passed to a base.", "r²SCAN+rVV10": -0.84, "HSE06-D3(BJ)": -0.7, "rev-vdW-DF2": -0.74, "RPBE": -0.53}, {"member": "1, (*NH)(*O)SiF₂, bond to *NH (a back bond)", "note": "Its own record lists a doubt. The bond may stay as a dative one, so this is an addition across it. In its adsorbed complex a proton is shared or has passed to a base.", "r²SCAN+rVV10": -0.55, "HSE06-D3(BJ)": -0.4, "rev-vdW-DF2": -0.49, "RPBE": 0.04}, {"member": "1, (*NH)(*O)SiF₂, bond to *O (a back bond)", "note": "Its own record lists a doubt. In its adsorbed complex a proton is shared or has passed to a base. It's to the lowest product found. The path's own is -0.21 eV in r²SCAN+rVV10.", "r²SCAN+rVV10": -0.74, "HSE06-D3(BJ)": -0.67, "rev-vdW-DF2": -0.73, "RPBE": -0.83}, {"member": "2, (*O)SiF₃, bond to *O (a back bond)", "note": "Its own record lists a doubt. In its adsorbed complex a proton is shared or has passed to a base. Another step's search met a form of this surface that is 0.3 eV lower in r²SCAN+rVV10, in which the dative NH₂ has passed a proton to a neighbouring NH₂. So the site as described, from which the energies count, is only metastable.", "r²SCAN+rVV10": -0.65, "HSE06-D3(BJ)": -0.58, "rev-vdW-DF2": -0.67, "RPBE": -1.56}], "agreement": {"margin": 0.03, "all methods but RPBE": {"on_each_member's_sign": {"agree": 5, "disagree": 0}, "on_each_pair's_order": {"agree": 9, "disagree": 0, "too_close_to_tell": 1}}, "all methods": {"on_each_member's_sign": {"agree": 4, "disagree": 1}, "on_each_pair's_order": {"agree": 5, "disagree": 5}}, "HSE06-D3(BJ) against r²SCAN+rVV10": {"on_each_member's_sign": {"agree": 5, "disagree": 0}, "on_each_pair's_order": {"agree": 9, "disagree": 0, "too_close_to_tell": 1}, "mean_difference": 0.126, "mean_absolute_difference_as_percent_of_the_mean_size": 15.2, "mean_absolute_difference_in_changes_between_members_as_percent_of_their_mean_size": 18.6}, "rev-vdW-DF2 against r²SCAN+rVV10": {"on_each_member's_sign": {"agree": 5, "disagree": 0}, "on_each_pair's_order": {"agree": 9, "disagree": 0, "too_close_to_tell": 1}, "mean_difference": 0.074, "mean_absolute_difference_as_percent_of_the_mean_size": 9.9, "mean_absolute_difference_in_changes_between_members_as_percent_of_their_mean_size": 31.1}, "RPBE against r²SCAN+rVV10": {"on_each_member's_sign": {"agree": 4, "disagree": 1}, "on_each_pair's_order": {"agree": 5, "disagree": 5}, "mean_difference": 0.108, "mean_absolute_difference_as_percent_of_the_mean_size": 61.2, "mean_absolute_difference_in_changes_between_members_as_percent_of_their_mean_size": 206.6}}}]}